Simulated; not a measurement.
{"formula": "Cs(NH3)2Te", "space_group": "C2/c", "property": "relaxed structure and formation energy", "method": {"name": "r²SCAN+rVV10", "program": "dft", "known_error": "On layered crystals in our tests, it missed measured formation enthalpies by 0.08 eV per atom and volumes by 1.9% on average. Its competing phases and elements may have used any of our builds. Put on one zero, their energies agreed within 0.13 meV per atom in nine of ten, but about one magnetic run in fifty ended in another state."}, "notes": ["The values with spin–orbit coupling rest on a further run, with no atom moved. All the others leave it out.", "The hull is built from a list of measured and predicted phases of these elements, in the same method. Most of those were relaxed by a learned potential and then loosely by DFT, which in a few left the potential's cell as it was.", "The formation energy leaves out zero-point energy, which matters with so much hydrogen, and in our tests those of compounds rich in N–H bonds lay 0.06 to 0.19 eV per atom below their measured enthalpies.", "A label such as H1 counts that element's sites, in the structure's order.", "Our list of phases has no other structure of this formula, so none was compared."], "caution": "Some of these results are doubtful; see the notes after them.", "values": {"formation_energy_eV_per_atom": -0.494, "energy_above_hull_meV_per_atom": 18, "cohesive_energy_eV_per_atom": 3.18, "band_gap_eV": 0.0, "states_at_fermi_level_per_eV_per_atom": 0.013, "unenhanced_sommerfeld_coefficient_mJ_per_K2_per_mol_of_atoms": 0.03, "density_g_per_cm3": 3.31, "volume_Å3_per_atom": 14.76, "magnetic_order": "none", "formation_energy_with_spin_orbit_eV_per_atom": -0.493, "band_gap_with_spin_orbit_eV": 0.0, "states_at_fermi_level_with_spin_orbit_per_eV_per_atom": 0.013, "dimensions_of_bonding": 2, "is_polar": false, "nearest_neighbours_Å": {"N–H": 1.02, "H–Te": 2.88, "Cs–N": 3.27}, "neighbours": {"Cs": "8 N at 3.27 to 4.04 Å and 3 Te (1 at 3.78 and 2 at 4.12 Å)", "N": "3 H at 1.02 Å and 4 Cs at 3.27 to 4.04 Å", "H1": "1 N at 1.02 Å", "H2": "1 N at 1.02 Å, facing 1 N at 2.86 Å (N–H···N 134°, beyond van der Waals contact)", "H3": "1 N at 1.02 Å, facing 1 N at 3.04 Å (N–H···N 118°, beyond van der Waals contact)", "Te": "6 H (2 at 2.88, 2 at 2.95 and 2 at 3.02 Å), 2 Te at 3.05 Å (Te–Te–Te 147°) and 3 Cs (1 at 3.78 and 2 at 4.12 Å)"}, "lowest_mixture_of_other_formulas": [{"formula": "NH3", "space_group": "P2_13", "share_of_atoms": 0.8, "formation_energy_eV_per_atom": -0.365, "structure_is_from": "the Materials Project"}, {"formula": "Cs2Te2", "space_group": "Pbam", "share_of_atoms": 0.2, "formation_energy_eV_per_atom": -1.103, "structure_is_from": "the Materials Project"}], "energy_above_that_mixture_meV_per_atom": 18}, "structure": {"cell": {"a": 10.355, "b": 9.842, "c": 5.842, "beta": 97.3}, "sites": [["Cs", "4e", 0, 0.1608, 0.25], ["N", "8f", 0.1834, 0.1105, 0.8198], ["H", "8f", 0.1489, 0.2073, 0.7896], ["H", "8f", 0.2322, 0.0831, 0.686], ["H", "8f", 0.2439, 0.3853, 0.0443], ["Te", "4e", 0, 0.5444, 0.25]], "relaxed_in": "r²SCAN+rVV10", "before_relaxation": {"source": "a calculated one from the Alexandria database", "space_group": "C2/c", "cell": {"a": 11.098, "b": 9.899, "c": 6.007, "beta": 99.63}, "sites": [["Cs", "4e", 0, 0.1693, 0.25], ["N", "8f", 0.1837, 0.0974, 0.8566], ["H", "8f", 0.1512, 0.1939, 0.8205], ["H", "8f", 0.213, 0.0619, 0.7143], ["H", "8f", 0.2366, 0.3948, 0.0276], ["Te", "4e", 0, 0.5462, 0.25]]}}, "notes_on_the_results": {"notes": ["DFT reaches this structure both by itself and after a learned potential has taken the relaxation's first steps. No distortion of lower symmetry was looked for, except any that an order of spins or orbitals brings, so the crystal may be unstable against one.", "The states at the Fermi level are averaged over about 0.1 eV. The mesh of k-points doesn't resolve so few, so they and the Sommerfeld coefficient are only rough.", "The strongest bonds, judged by their lengths, form layers, and the shortest contact between those is H–H at 2.42 Å. Between atoms other than H it is N–N at 3.62 Å.", "The formation energy is relative to bcc Cs, N₂ molecules, H₂ molecules and trigonal Te.", "No moments survive from a start with parallel spins.", "Any gap is under 0.05 eV, as the valence and conduction bands touch or nearly do.", "With spin–orbit coupling it has no gap, as the valence and conduction bands touch. Without it there is none, as they touch.", "Its bands, in r²SCAN+rVV10, touch or overlap only slightly, and that functional can close a real gap."]}, "run_times": {"relaxation_and_ground_state": ["The learned potential PET-MAD, first guess at the structure, which DFT may not use (20 atoms): 25 s on 4 vCPUs (AMD EPYC).", "r²SCAN+rVV10 single point, 2 runs (20 atoms, 30 k-points, spin-polarised): 9 to 10 s each on 16 vCPUs (Intel Xeon).", "r²SCAN+rVV10 relaxation, 7 runs (20 atoms): from 5 s (54 k-points, 3 steps) to 77 s (135 k-points, spin-polarised, 12 steps) on 16 vCPUs, summing to 3.7 min.", "r²SCAN+rVV10 single point with band energies, 2 runs (20 atoms, 30 k-points): 10 s (bands at 91 k-points) and 11 s (bands at 39 k-points) on 16 vCPUs (Intel Xeon).", "r²SCAN+rVV10 single point with density of states (20 atoms, 75 k-points, 600-point k-mesh for the density of states): 7 s on 16 vCPUs (AMD EPYC).", "r²SCAN+rVV10+SOC single point with density of states (20 atoms, 75 k-points, 600-point k-mesh for the density of states): 66 s on 16 vCPUs (Intel Xeon).", "r²SCAN+rVV10+SOC single point with band energies (20 atoms, 75 k-points, bands at 10 k-points): 28 s on 16 vCPUs (Intel Xeon).", "Together these used 99 vCPU-minutes."]}}